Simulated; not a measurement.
{"series": "Two layers of WSi₂N₄, parallel", "what_changes": "the vertical pressure", "about": "These values are gathered from the members' own records, and the series may have further members that aren't given here. A pair of members is compared in the methods that have both. The methods disagree on it if two put it in opposite orders, each by more than any stated margin, and it's otherwise too close to tell if one is within that margin. Signs are counted likewise. A percentage is null where the mean size is within the margin. Agreement between methods doesn't show that they're right.", "quantities": [{"quantity": "the size of the change in the potential's step between the two hollow stackings, in mV", "methods_and_checks": ["Plane-wave PAW DFT in VASP, for free-standing layers with static nuclei, each in its method's own structure. Any values in HSE06 or the RPA are instead single points on the r²SCAN+rVV10 structures. Each layer's type of structure is assumed, and it may never have been made in that form. r²SCAN+rVV10's steps are 10% off measured ones in bilayers and 20% in thicker stacks, for BN and dichalcogenides. It puts MoS₂'s above those of WS₂, MoSe₂ and WSe₂, where the one study of all four puts it lowest. Barriers, binding energies and gaps weren't checked against measurements, and the one wall's width that was is 51% too large. "], "members": [{"member": "0 GPa", "r²SCAN+rVV10": 267.2, "LDA": 277.3, "HSE06-D3(BJ)": 258.6}, {"member": "1 GPa", "r²SCAN+rVV10": 326.8, "LDA": 369.1, "HSE06-D3(BJ)": 318.6}, {"member": "2 GPa", "r²SCAN+rVV10": 384.8, "LDA": 443.1, "HSE06-D3(BJ)": 376.3}, {"member": "4 GPa", "r²SCAN+rVV10": 485.6, "LDA": 575.0, "HSE06-D3(BJ)": 478.2}, {"member": "8 GPa", "r²SCAN+rVV10": 678.8, "LDA": 799.1, "HSE06-D3(BJ)": 674.9}], "agreement": {"margin": 1.0, "all methods": {"on_each_member's_sign": {"agree": 5, "disagree": 0}, "on_each_pair's_order": {"agree": 10, "disagree": 0}}, "LDA against r²SCAN+rVV10": {"on_each_member's_sign": {"agree": 5, "disagree": 0}, "on_each_pair's_order": {"agree": 10, "disagree": 0}, "mean_difference": 64.1, "mean_absolute_difference_as_percent_of_the_mean_size": 14.9, "mean_absolute_difference_in_changes_between_members_as_percent_of_their_mean_size": 27.2}, "HSE06-D3(BJ) against r²SCAN+rVV10": {"on_each_member's_sign": {"agree": 5, "disagree": 0}, "on_each_pair's_order": {"agree": 10, "disagree": 0}, "mean_difference": -7.32, "mean_absolute_difference_as_percent_of_the_mean_size": 1.7, "mean_absolute_difference_in_changes_between_members_as_percent_of_their_mean_size": 1.1}}}, {"quantity": "the barrier to sliding out of the lower hollow, in meV per cell"}, {"quantity": "the spacing in the lower hollow, in Å", "methods_and_checks": ["Plane-wave PAW DFT in VASP, for free-standing layers with static nuclei, each in its method's own structure. Any values in HSE06 or the RPA are instead single points on the r²SCAN+rVV10 structures. Each layer's type of structure is assumed, and it may never have been made in that form. r²SCAN+rVV10's steps are 10% off measured ones in bilayers and 20% in thicker stacks, for BN and dichalcogenides. It puts MoS₂'s above those of WS₂, MoSe₂ and WSe₂, where the one study of all four puts it lowest. Barriers, binding energies and gaps weren't checked against measurements, and the one wall's width that was is 51% too large. "], "members": [{"member": "0 GPa", "r²SCAN+rVV10": 2.994, "LDA": 3.004}, {"member": "1 GPa", "r²SCAN+rVV10": 2.909, "LDA": 2.881}, {"member": "2 GPa", "r²SCAN+rVV10": 2.841, "LDA": 2.801}, {"member": "4 GPa", "r²SCAN+rVV10": 2.742, "LDA": 2.687}, {"member": "8 GPa", "r²SCAN+rVV10": 2.6, "LDA": 2.542}], "agreement": {"margin": 0.005, "all methods": {"on_each_member's_sign": {"agree": 5, "disagree": 0}, "on_each_pair's_order": {"agree": 10, "disagree": 0}}, "LDA against r²SCAN+rVV10": {"on_each_member's_sign": {"agree": 5, "disagree": 0}, "on_each_pair's_order": {"agree": 10, "disagree": 0}, "mean_difference": -0.0342, "mean_absolute_difference_as_percent_of_the_mean_size": 1.4, "mean_absolute_difference_in_changes_between_members_as_percent_of_their_mean_size": 17.1}}}, {"quantity": "the gap in the hollow that is lower in r²SCAN+rVV10, in eV", "methods_and_checks": ["Plane-wave PAW DFT in VASP, for free-standing layers with static nuclei, each in its method's own structure. Any values in HSE06 or the RPA are instead single points on the r²SCAN+rVV10 structures. Each layer's type of structure is assumed, and it may never have been made in that form. r²SCAN+rVV10's steps are 10% off measured ones in bilayers and 20% in thicker stacks, for BN and dichalcogenides. It puts MoS₂'s above those of WS₂, MoSe₂ and WSe₂, where the one study of all four puts it lowest. Barriers, binding energies and gaps weren't checked against measurements, and the one wall's width that was is 51% too large. "], "members": [{"member": "0 GPa", "r²SCAN+rVV10": 2.115, "LDA": 1.918, "HSE06": 2.596}, {"member": "1 GPa", "r²SCAN+rVV10": 2.069, "LDA": 1.853, "HSE06": 2.55}, {"member": "2 GPa", "r²SCAN+rVV10": 2.024, "LDA": 1.799, "HSE06": 2.504}, {"member": "4 GPa", "r²SCAN+rVV10": 1.942, "LDA": 1.698, "HSE06": 2.42}, {"member": "8 GPa", "r²SCAN+rVV10": 1.78, "LDA": 1.518, "HSE06": 2.254}], "agreement": {"margin": 0.02, "all methods": {"on_each_member's_sign": {"agree": 5, "disagree": 0}, "on_each_pair's_order": {"agree": 10, "disagree": 0}}, "LDA against r²SCAN+rVV10": {"on_each_member's_sign": {"agree": 5, "disagree": 0}, "on_each_pair's_order": {"agree": 10, "disagree": 0}, "mean_difference": -0.229, "mean_absolute_difference_as_percent_of_the_mean_size": 11.5, "mean_absolute_difference_in_changes_between_members_as_percent_of_their_mean_size": 19.8}, "HSE06 against r²SCAN+rVV10": {"on_each_member's_sign": {"agree": 5, "disagree": 0}, "on_each_pair's_order": {"agree": 10, "disagree": 0}, "mean_difference": 0.479, "mean_absolute_difference_as_percent_of_the_mean_size": 24.1, "mean_absolute_difference_in_changes_between_members_as_percent_of_their_mean_size": 2.1}}}, {"quantity": "a lone shear wall's width in the continuum model, in nm", "methods_and_checks": ["Plane-wave PAW DFT in VASP, for free-standing layers with static nuclei, each in its method's own structure. Any values in HSE06 or the RPA are instead single points on the r²SCAN+rVV10 structures. Each layer's type of structure is assumed, and it may never have been made in that form. r²SCAN+rVV10's steps are 10% off measured ones in bilayers and 20% in thicker stacks, for BN and dichalcogenides. It puts MoS₂'s above those of WS₂, MoSe₂ and WSe₂, where the one study of all four puts it lowest. Barriers, binding energies and gaps weren't checked against measurements, and the one wall's width that was is 51% too large. "], "members": [{"member": "0 GPa", "r²SCAN+rVV10": 7.34, "LDA": 8.01}, {"member": "1 GPa", "r²SCAN+rVV10": 6.49, "LDA": 6.67}, {"member": "2 GPa", "r²SCAN+rVV10": 5.9, "LDA": 5.89}, {"member": "4 GPa", "r²SCAN+rVV10": 5.11, "LDA": 4.97}, {"member": "8 GPa", "r²SCAN+rVV10": 4.2, "LDA": 4.01}], "agreement": {"margin": 0.05, "all methods": {"on_each_member's_sign": {"agree": 5, "disagree": 0}, "on_each_pair's_order": {"agree": 10, "disagree": 0}}, "LDA against r²SCAN+rVV10": {"on_each_member's_sign": {"agree": 5, "disagree": 0}, "on_each_pair's_order": {"agree": 10, "disagree": 0}, "mean_difference": 0.102, "mean_absolute_difference_as_percent_of_the_mean_size": 4.1, "mean_absolute_difference_in_changes_between_members_as_percent_of_their_mean_size": 26.6}}}]}